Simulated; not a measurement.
{"series": "Films of ScNi2In (space group Fm-3m) with diffuse faces", "what_changes": "the face and the current's direction", "about": "These values are gathered from the members' own records, and the series may have further members that aren't given here. A pair of members is compared in the methods that have both. The methods disagree on it if two put it in opposite orders, each by more than any stated margin, and it's otherwise too close to tell if one is within that margin. Signs are counted likewise. A percentage is null where the mean size is within the margin. Agreement between methods doesn't show that they're right.", "quantities": [{"quantity": "the resistivity at 10 nm and 295 K, in µΩ cm", "methods_and_checks": ["Plane-wave PAW DFT, on perfect crystals, each at its functional's own 0 K lattice. Each film or square line is a flawless single crystal at 295 K, with the bulk's bands, and with walls that are assumed to scatter every electron diffusely. Grain boundaries, liners, surface states and confinement are left out, so the narrowest widths only show that model's limit. It's solved in the relaxation-time approximation, in which each state takes the transport time of the nearest patch of the Fermi surface in the bulk's full Boltzmann solution for scattering by phonons. A mean is over 192 evenly spread orientations, as for long grains in series. This model passed its lab check on elemental metals' films. With diffuse faces the main method differed from 16 measured rises in resistivity of thin single-crystal films, of 6 elemental metals and nearly all from one laboratory, by 39% on average (12 too low), where our limit for passing is 50%, and gave about half of the one magnet's. It differed from 12 less certain values by a factor of 1.5 on average. An earlier study of this model missed a stricter limit on more films. Lines are unchecked. No compound has a firm check. The indices count a conventional cell whose a, b and c are 6.22, 6.22 and 6.22 Å."], "members": [{"member": "(001), with the current along [110]", "r²SCAN": 18.0, "PBEsol": 17.0, "RPBE": 18.6, "r²SCAN with spin–orbit coupling": 18.1}, {"member": "(001), with the current at right angles to [110]", "r²SCAN": 18.0, "PBEsol": 17.0, "RPBE": 18.6, "r²SCAN with spin–orbit coupling": 18.1}, {"member": "(110), with the current along [1-10]", "r²SCAN": 21.1, "PBEsol": 20.3, "RPBE": 21.6, "r²SCAN with spin–orbit coupling": 21.3}, {"member": "(110), with the current at right angles to [1-10]", "r²SCAN": 17.6, "PBEsol": 16.7, "RPBE": 18.2, "r²SCAN with spin–orbit coupling": 17.8}, {"member": "(111), with the current along [10-1]", "r²SCAN": 20.6, "PBEsol": 19.7, "RPBE": 21.1, "r²SCAN with spin–orbit coupling": 20.7}, {"member": "(111), with the current at right angles to [10-1]", "r²SCAN": 20.6, "PBEsol": 19.7, "RPBE": 21.1, "r²SCAN with spin–orbit coupling": 20.7}], "agreement": {"margin": 0.2, "all methods": {"on_each_member's_sign": {"agree": 6, "disagree": 0}, "on_each_pair's_order": {"agree": 13, "disagree": 0, "too_close_to_tell": 2}}, "PBEsol against r²SCAN": {"on_each_member's_sign": {"agree": 6, "disagree": 0}, "on_each_pair's_order": {"agree": 13, "disagree": 0, "too_close_to_tell": 2}, "mean_difference": -0.917, "mean_absolute_difference_as_percent_of_the_mean_size": 4.7, "mean_absolute_difference_in_changes_between_members_as_percent_of_their_mean_size": 4.7}, "RPBE against r²SCAN": {"on_each_member's_sign": {"agree": 6, "disagree": 0}, "on_each_pair's_order": {"agree": 13, "disagree": 0, "too_close_to_tell": 2}, "mean_difference": 0.55, "mean_absolute_difference_as_percent_of_the_mean_size": 2.8, "mean_absolute_difference_in_changes_between_members_as_percent_of_their_mean_size": 3.2}, "r²SCAN with spin–orbit coupling against r²SCAN": {"on_each_member's_sign": {"agree": 6, "disagree": 0}, "on_each_pair's_order": {"agree": 13, "disagree": 0, "too_close_to_tell": 2}, "mean_difference": 0.133, "mean_absolute_difference_as_percent_of_the_mean_size": 0.7, "mean_absolute_difference_in_changes_between_members_as_percent_of_their_mean_size": 2.9}}}]}